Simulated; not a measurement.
{"formula": "C11H6ClN4O3Re", "space_group": "P-1", "property": "effective masses", "method": {"name": "r²SCAN+rVV10 without spin–orbit coupling or phonons, as the bare bands' conductivity masses, averaged over each edge's carriers at 300 K", "program": "The DFT code and BoltzTraP2 26.3.1"}, "notes": ["A carrier's mass is the harmonic mean over directions.", "The distance to the next band is the least at one k-point, among the states within 0.1 eV of the edge.", "A density-of-states mass gives the effective density of states at 300 K, and can lie under the conductivity mass where a band isn't parabolic.", "Spin–orbit coupling on its heavy atoms can change the masses markedly.", "Values are capped at 50 mₑ. A heavier mass is only rough, and the interpolation's noise can make it far too light.", "Coordinates of k are in the reciprocal axes of the conventional cell."], "caution": "Some of these results are doubtful; see the notes after them.", "structure": {"cell": {"a": 6.456, "b": 6.5, "c": 14.997, "alpha": 101.08, "beta": 93.79, "gamma": 101.24}, "sites": [["Re", "2i", 0.1708, 0.226, 0.3296], ["C", "2i", 0.0234, 0.7552, 0.9508], ["C", "2i", 0.0484, 0.9355, 0.6156], ["C", "2i", 0.084, 0.2755, 0.1361], ["C", "2i", 0.0908, 0.4798, 0.3894], ["C", "2i", 0.2225, 0.8976, 0.8166], ["C", "2i", 0.2947, 0.4032, 0.7832], ["C", "2i", 0.3043, 0.3855, 0.1623], ["C", "2i", 0.3246, 0.9268, 0.9037], ["C", "2i", 0.3764, 0.2456, 0.4317], ["C", "2i", 0.4191, 0.4952, 0.7232], ["C", "2i", 0.4316, 0.4826, 0.1043], ["O", "2i", 0.0342, 0.6303, 0.4246], ["O", "2i", 0.1902, 0.0289, 0.587], ["O", "2i", 0.5055, 0.2622, 0.4908], ["N", "2i", 0.0181, 0.7983, 0.7966], ["N", "2i", 0.2257, 0.8563, 0.9711], ["N", "2i", 0.3678, 0.4157, 0.87], ["N", "2i", 0.3817, 0.3948, 0.2494], ["H", "2i", 0.0571, 0.2994, -0.0061], ["H", "2i", 0.1313, 0.3191, 0.7609], ["H", "2i", 0.306, 0.9556, 0.7631], ["H", "2i", 0.3589, 0.4814, 0.6527], ["H", "2i", 0.3673, 0.4762, 0.0349], ["H", "2i", 0.4899, 1.0101, 0.9189], ["Cl", "2i", 0.2671, 0.897, 0.2417]], "relaxed_in": "r²SCAN+rVV10", "starting_structure": "a measured one from the Crystallography Open Database"}, "values": {"electron_mass_mₑ": 4.6, "electron_masses_by_direction_mₑ": {"at 19° from [110]": 2.1, "at 19° from [1−10]": 6.8, "normal to the ab plane": 38}, "electron_density_of_states_mass_mₑ": 4.4, "effective_density_of_conduction_states_at_300_K_per_cm3": 2.3e+20, "conduction_bottom_at": "zone-boundary point k = (0.5, −0.5, 0)", "distance_to_the_next_conduction_band_eV": 0.05, "hole_mass_mₑ": "over 50", "hole_masses_by_direction_mₑ": {"at 4° from b": 45, "at 12° from the normal to the bc plane": "over 50", "at 14° from c": "over 50"}, "hole_density_of_states_mass_mₑ": 16, "effective_density_of_valence_states_at_300_K_per_cm3": 1.7e+21, "valence_top_at": "zone-boundary point k = (0.5, 0, −0.5)", "distance_to_the_next_valence_band_eV": 0.02}, "ground_state": {"method": "r²SCAN+rVV10", "program": "dft", "energy_above_hull_meV_per_atom": 254, "magnetic_order": "none"}, "notes_on_the_results": {"notes": ["Holes, whose edge lies at the zone-boundary point k = (0.5, 0, −0.5): 44.6 mₑ at 4° from b, 100 at 12° from the normal to the bc plane and 180 at 14° from c, with a harmonic mean of 79. Their density-of-states mass, with all bands and valleys, is 16.4 mₑ. At the edge's own wavevector, the next band lies 0.05 eV lower. Among the states within 0.1 eV of the edge, that vertical distance falls to about 0.02 eV.", "With spin–orbit coupling the valence top is at Γ, so the holes' masses may differ from these.", "The remaining notes are on the crystal's structure and ground state.", "In our tests on crystals of molecules, so narrow a gap in r²SCAN+rVV10 was typically 25 to 40% narrower than HSE06's."], "on_the_method": {"known_error": "We have no test on crystals of molecules or on bands as narrow as its electrons' and holes', whose masses depend strongly on the functional, and whose real carriers often hop as small polarons."}}, "run_times": {"this_property": ["r²SCAN+rVV10 single point with band energies, 5 runs (52 atoms, 18 k-points): from 10 s (bands at 1 k-point) to 2.0 min (bands at 320 k-points) on 16 vCPUs, summing to 3.9 min.", "BoltzTraP2, band interpolation and Boltzmann transport (52 atoms, 8 bands, 266 irreducible k-points): 4 s on 4 vCPUs (AMD EPYC).", "Together these used 62 vCPU-minutes."]}}